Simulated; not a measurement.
{"formula": "Ag9In2Bi", "space_group": "P4/mmm", "property": "relaxed structure and formation energy", "method": {"name": "r²SCAN", "program": "dft", "known_error": "On alloys and other crystals with few anions or none in our tests, it missed measured formation enthalpies by 0.05 eV per atom and volumes by 1.5% on average. Its competing phases and elements may have used any of our builds. Put on one zero, their energies agreed within 0.13 meV per atom in nine of ten, but about one magnetic run in fifty ended in another state."}, "notes": ["A learned potential took the relaxation's first steps, and DFT finished it. No distortion of lower symmetry was looked for, except any that an order of spins or orbitals brings, so the crystal may be unstable against one.", "The values with spin–orbit coupling rest on a further run, with no atom moved. All the others leave it out.", "The hull is built from a list of measured and predicted phases of these elements, in the same method. Most of those were relaxed by a learned potential and then loosely by DFT, which in a few left the potential's cell as it was.", "In our tests the cohesive energies of 22 transition metals missed by 0.4 eV per atom on average, and a compound carries its elements' errors in proportion.", "Without spin–orbit coupling, which lowers free atoms of Tl, Pb, Bi and Po, the cohesive energy is too high.", "The states at the Fermi level are averaged over about 0.1 eV.", "A label such as Ag1 counts that element's sites, in the structure's order.", "The formation energy is relative to fcc Ag, tetragonal In and rhombohedral Bi.", "Our list of phases has no other structure of this formula, so none was compared."], "structure": {"cell": {"a": 4.214, "c": 12.87}, "sites": [["Ag", "1a", 0, 0, 0], ["Ag", "2e", 0, 0.5, 0.5], ["Ag", "2g", 0, 0, 0.3389], ["Ag", "4i", 0, 0.5, 0.1777], ["In", "2h", 0.5, 0.5, 0.337], ["Bi", "1c", 0.5, 0.5, 0]], "relaxed_in": "r²SCAN", "before_relaxation": {"source": "a calculated one from the Alexandria database", "space_group": "P4/mmm", "cell": {"a": 4.313, "c": 12.685}, "sites": [["Ag", "1a", 0, 0, 0], ["Ag", "2e", 0, 0.5, 0.5], ["Ag", "2g", 0, 0, 0.3397], ["Ag", "4i", 0, 0.5, 0.1767], ["In", "2h", 0.5, 0.5, 0.3358], ["Bi", "1c", 0.5, 0.5, 0]]}}, "values": {"formation_energy_eV_per_atom": 0.004, "energy_above_hull_meV_per_atom": 43, "cohesive_energy_eV_per_atom": 2.74, "band_gap_eV": 0.0, "states_at_fermi_level_per_eV_per_atom": 0.28, "unenhanced_sommerfeld_coefficient_mJ_per_K2_per_mol_of_atoms": 0.66, "density_g_per_cm3": 10.24, "volume_Å3_per_atom": 19.05, "magnetic_order": "none", "formation_energy_with_spin_orbit_eV_per_atom": 0.012, "band_gap_with_spin_orbit_eV": 0.0, "states_at_fermi_level_with_spin_orbit_per_eV_per_atom": 0.28, "dimensions_of_bonding": 3, "is_polar": false, "nearest_neighbours_Å": {"Ag–In": 2.94, "Ag–Ag": 2.96, "Ag–Bi": 2.98}, "neighbours": {"Ag1": "4 Bi at 2.98 Å and 8 Ag at 3.11 Å [cuboctahedron]", "Ag2": "8 Ag (4 at 2.96 and 4 at 2.98 Å) and 4 In at 2.97 Å [cuboctahedron]", "Ag3": "8 Ag at 2.96 Å and 4 In at 2.98 Å [cuboctahedron]", "Ag4": "2 In at 2.94 Å, 8 Ag (2 at 2.96, 4 at 2.98 and 2 at 3.11 Å) and 2 Bi at 3.11 Å [cuboctahedron]", "In": "12 Ag (4 at 2.94, 4 at 2.97 and 4 at 2.98 Å) [cuboctahedron]", "Bi": "12 Ag (4 at 2.98 and 8 at 3.11 Å) [cuboctahedron]"}, "lowest_mixture_of_other_formulas": [{"formula": "Ag5In", "space_group": "C2/m", "share_of_atoms": 0.75, "formation_energy_eV_per_atom": -0.04, "structure_is_from": "Alexandria"}, {"formula": "Ag3In", "space_group": "Pmmn", "share_of_atoms": 0.167, "formation_energy_eV_per_atom": -0.054, "structure_is_by_analogy": true}, {"formula": "Bi", "share_of_atoms": 0.083}], "energy_above_that_mixture_meV_per_atom": 43}, "notes_on_the_results": {"notes": ["No lower state came from starting with parallel spins."]}, "run_times": {"relaxation_and_ground_state": ["The learned potential PET-MAD, first guess at the structure, which DFT may not use (12 atoms): 13 s on 4 vCPUs (Intel Xeon).", "r²SCAN single point, 5 runs (12 atoms): from 14 s (128 k-points, light settings) to 23 s (128 k-points, spin-polarised, light settings) on 4 vCPUs, summing to 96 s.", "r²SCAN relaxation, 2 runs (12 atoms, 6 steps): 7 s (144 k-points) and 16 s (384 k-points) on 16 vCPUs (AMD EPYC).", "r²SCAN single point with band energies (12 atoms, 196 k-points, bands at 121 k-points): 14 s on 16 vCPUs (AMD EPYC).", "r²SCAN single point with density of states (12 atoms, 147 k-points, 1,176-point k-mesh for the density of states): 13 s on 16 vCPUs (AMD EPYC).", "r²SCAN+SOC single point with density of states (12 atoms, 147 k-points, 1,176-point k-mesh for the density of states): 43 s on 16 vCPUs (AMD EPYC).", "Together these used 32 vCPU-minutes."]}}